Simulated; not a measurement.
{"formula": "NaGe3As3", "space_group": "Pmc2_1", "property": "orbital make-up of the electronic states", "method": {"name": "r²SCAN+rVV10, with Löwdin's projections of the states", "program": "our DFT code", "known_error": "In our tests on 61 crystals, our DFT code and VASP agreed within 0.05 eV on a centre and 1 point on a share nine times in ten, but another choice of orbitals often changes a share by 10 to 60% of itself, and typically moves a centre by 0.1 eV, or by 0.3 for an early metal's d and 0.7 for a metal's p."}, "notes": ["Our DFT code projects the states on free atoms' orbitals, made orthogonal by Löwdin's method, and our own script averages over energy, so counts and shares are approximate.", "A shell's centre is the mean energy of the middle 80% of its filled states, over all its element's atoms, and its marks are the means around their 10% and 90% points. Its count includes its share of the bonds, so a formally empty shell has one too.", "Energies are from the valence-band top, and states are counted down to −17 eV. A shell may have gaps between its marks, so its centre is a mean and needn't be a level. Weight in a distant band can pull a mark far out, and the centre too.", "The shares of the highest filled and the lowest empty state are means over any states that are degenerate with them. Those within 0.3 eV can differ, since a flatter band nearby can outweigh that state.", "The rest of the states lies in shells that aren't named, such as most elements' outer s, or in no orbital, as between the atoms. Most metals' empty p shells aren't projected on, so their neighbours' counts and shares take in part of that weight."], "caution": "The crystal's structure or ground state is in some doubt; see the notes after the results.", "structure": {"cell": {"a": 3.766, "b": 8.429, "c": 10.665}, "sites": [["Na", "2a", 0, 0.1279, 0], ["Ge", "2a", 0, 0.2178, 0.2723], ["Ge", "2a", 0, 0.5045, 0.348], ["Ge", "2b", 0.5, 0.3122, 0.5799], ["As", "2a", 0, 0.254, 0.7172], ["As", "2b", 0.5, 0.1245, 0.4076], ["As", "2b", 0.5, 0.4244, 0.989]], "relaxed_in": "r²SCAN+rVV10", "starting_structure": "a calculated one, made by putting other elements into a structure from the Materials Project or the Crystallography Open Database and relaxing it with the learned potential PET-OMat"}, "values": {"filled_shells": {"Ge 4s": {"electrons_per_atom": 1.5, "centre_eV": -8.25, "lower_mark_eV": -12.6, "upper_mark_eV": -3.3}, "Ge 4p": {"electrons_per_atom": 2.5, "centre_eV": null, "lower_mark_eV": null, "upper_mark_eV": -0.8}, "As 4s": {"electrons_per_atom": 1.6, "centre_eV": -10.5, "lower_mark_eV": -12.8, "upper_mark_eV": -4.8}, "As 4p": {"electrons_per_atom": 3.6, "centre_eV": -2.83, "lower_mark_eV": -7.2, "upper_mark_eV": -0.9}}, "shares_within_0.3_eV_of_the_valence_band_top_percent": {"Ge 4p": 47, "As 4p": 41, "Ge 4s": 8, "As 4s": 2, "the rest": 3}, "shares_within_0.3_eV_of_the_conduction_band_bottom_percent": {"As 4p": 51, "Ge 4s": 28, "Ge 4p": 8, "As 4s": 4, "the rest": 9}, "shares_of_the_highest_filled_state_percent": {"As 4p": 45, "Ge 4p": 42, "Ge 4s": 10, "As 4s": 1, "the rest": 1}, "shares_of_the_lowest_empty_state_percent": {"As 4p": 55, "Ge 4s": 31, "As 4s": 3, "Ge 4p": 3, "the rest": 8}}, "ground_state": {"method": "r²SCAN+rVV10", "program": "our DFT code", "energy_above_hull_meV_per_atom": 0, "magnetic_order": "none"}, "notes_on_the_results": {"notes": ["Part of Ge 4p lies far down, among the s bands, which pull its lower mark down to −10.7 eV, and can pull its centre too, which comes out at −3.62 eV, so neither is given as a value.", "The remaining notes are on the crystal's structure and ground state.", "Learned potentials relaxed some other structures of this formula and put them higher, and DFT didn't calculate them, so one may still be lower.", "At its size, the gap in r²SCAN+rVV10 is typically 20 to 40% too narrow, by our tests, and can be under half the real one."]}, "run_times": {"this_property": ["Our DFT code, r²SCAN+rVV10 single point with density of states (14 atoms, 63 k-points, 630-point k-mesh for the density of states): 98 s on 16 vCPUs (Intel Xeon)."]}}